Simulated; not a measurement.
{"formula": "SrIn2O4", "space_group": "Pnma", "property": "Seebeck coefficient against doping and temperature", "of": {"carriers": "holes"}, "method": {"name": "Boltzmann equation at a constant relaxation time, on HSE06's bands with spin–orbit coupling, as our own script fitted them to its levels and r²SCAN's", "program": "The DFT code and BoltzTraP2 26.3.1"}, "notes": ["BoltzTraP2 interpolated the bands from 185 k-points that symmetry leaves distinct, and misses further points near the edges by about 2 meV.", "Each mass is that of one parabolic band with as many holes and the same conductivity or Seebeck coefficient.", "The values without an axis are for grains of all orientations side by side.", "While one sign of carrier conducts, the coefficient depends on how the relaxation time changes with energy, and not on its length. The second set of values has scattering in proportion to the density of states, which in doped crystals missed measurements by more, nearly always falling short, and sometimes had the wrong sign.", "Doping only moves the Fermi level in the static crystal's bands, which is crude at 10²¹ per cm³. Phonon drag and polarons are left out, and whether the crystal can be so doped or so heated isn't calculated.", "The remaining notes are on the crystal's structure and ground state.", "The gap in r²SCAN is typically 20 to 30% too narrow, by our tests."], "caution": "Some of these results are doubtful; see the notes after them.", "values": {"net_doping_per_cm3": [1e+18, 1e+19, 1e+20, 1e+21], "seebeck_coefficient_microvolt_per_K": {"300 K": [778, 580, 382, 187], "600 K": [837, 639, 441, 243], "900 K": [871, 673, 474, 276]}, "seebeck_coefficient_with_scattering_by_density_of_states_microvolt_per_K": {"300 K": [730, 532, 336, 155], "600 K": [816, 618, 420, 225], "900 K": [857, 659, 461, 264]}, "seebeck_coefficient_by_axis_microvolt_per_K": {"a": {"300 K": [820, 622, 424, 229], "600 K": [892, 694, 495, 298], "900 K": [923, 724, 526, 328]}, "b": {"300 K": [782, 584, 386, 190], "600 K": [840, 641, 443, 245], "900 K": [872, 674, 475, 277]}, "c": {"300 K": [767, 568, 370, 174], "600 K": [814, 616, 417, 217], "900 K": [840, 642, 443, 243]}}, "conductivity_over_relaxation_time_1e18_per_ohm_m_s": {"300 K": [0.0083, 0.083, 0.82, 7.5], "600 K": [0.0056, 0.056, 0.55, 5.2], "900 K": [0.0043, 0.043, 0.42, 4.1]}, "conductivity_over_relaxation_time_by_axis_1e18_per_ohm_m_s": {"a": {"300 K": [0.0033, 0.033, 0.33, 3.2], "600 K": [0.0032, 0.032, 0.32, 3.2], "900 K": [0.0032, 0.032, 0.32, 3.2]}, "b": {"300 K": [0.0077, 0.077, 0.77, 7.0], "600 K": [0.0053, 0.053, 0.53, 5.0], "900 K": [0.0041, 0.041, 0.41, 3.9]}, "c": {"300 K": [0.014, 0.14, 1.4, 12], "600 K": [0.0081, 0.081, 0.81, 7.5], "900 K": [0.0055, 0.055, 0.55, 5.1]}}, "fermi_level_below_the_valence_band_top_eV": {"300 K": [-0.18, -0.12, -0.06, 0.01], "600 K": [-0.41, -0.29, -0.17, -0.05], "900 K": [-0.66, -0.48, -0.3, -0.12]}, "conductivity_mass_in_electron_masses": {"300 K": [3.4, 3.4, 3.4, 3.8], "600 K": [5.1, 5.1, 5.1, 5.4], "900 K": [6.6, 6.6, 6.7, 6.9]}, "seebeck_mass_in_electron_masses": {"300 K": [9.1, 9.1, 9.1, 8.6], "600 K": [7.2, 7.2, 7.1, 6.9], "900 K": [6.2, 6.2, 6.2, 6.0]}, "highest_power_factor_over_relaxation_time_1e10_W_per_m_K2_s": {"300 K": 26, "600 K": 31, "900 K": 31}, "doping_at_that_power_factor_per_cm3": {"300 K": 1e+21, "600 K": 1e+21, "900 K": 1e+21}, "seebeck_coefficient_at_that_power_factor_microvolt_per_K": {"300 K": 187, "600 K": 243, "900 K": 276}, "gap_of_these_bands_eV": 3.46}, "structure": {"cell": {"a": 9.85, "b": 3.276, "c": 11.531}, "sites": [["Sr", "4c", 0.2442, 0.25, 0.1526], ["In", "4c", 0.0695, 0.25, 0.3887], ["In", "4c", 0.0812, 0.25, 0.8939], ["O", "4c", 0.0805, 0.25, 0.5745], ["O", "4c", 0.2933, 0.25, 0.8334], ["O", "4c", 0.3792, 0.25, 0.5211], ["O", "4c", 0.4773, 0.25, 0.2828]], "relaxed_in": "r²SCAN", "starting_structure": "a measured one from the Crystallography Open Database"}, "ground_state": {"method": "r²SCAN", "program": "dft", "energy_above_hull_meV_per_atom": 0, "magnetic_order": "none"}, "notes_on_the_results": {"notes": ["The bands are r²SCAN's, corrected by a fit to HSE06's own levels at 38 k-points. Near the edges the fit misses a point that is left out of it by about 5 meV, on average.", "The bands have a gap of 3.46 eV, against a gap of 2.60 eV in r²SCAN with spin–orbit coupling.", "Within 0.3 eV of their top, the valence bands have maxima at a point near k = (0.06, 0.19, 0.42) (2 valleys), at a point near k = (0, 0.21, 0.5) (2 valleys), at the zone-boundary point k = (0.5, 0.5, 0) (one valley, 0.04 eV lower), at the zone-boundary point k = (0.5, 0.5, 0) (one valley, shared by 2 bands, 0.06 eV lower) and further off at other points. Here k is in the reciprocal axes of the conventional cell. Near the valence band's top the fit misses one of HSE06's own levels by 26 meV, so a valley there may be only the fit's, and the holes' masses and coefficients may be well off. Valleys with a barrier of under 15 meV between them count as one.", "The highest power factor is sought among the dopings of 10¹⁷ to 10²¹ per cm³ that give the coefficient the carriers' own sign, and leave the Fermi level within 0.5 eV of the gap. At 300, 600 and 900 K it is still rising at one of those limits."], "on_the_method": {"known_error": "In our only tests with gaps over 1 eV in r²SCAN, on three oxides and TiCoSb, whose gaps reach 2.2 eV, it fell short of all 14 measured coefficients, typically by a third."}}, "run_times": {"this_property": ["r²SCAN+SOC single point with band energies, 8 runs (28 atoms, 24 k-points): from 22 s (bands at 6 k-points) to 62 s (bands at 51 k-points) on 16 vCPUs (AMD EPYC), summing to 5.7 min.", "Gaussian-process model of a hybrid's correction to the bands, 3 runs: 2 s each on 4 vCPUs (AMD EPYC), summing to 6 s.", "HSE06+SOC single point with band energies, 5 runs (28 atoms, 12 k-points, bands at 6 k-points, light settings): 2.3 to 3.3 min each on 32 vCPUs (AMD EPYC), summing to 13 min.", "BoltzTraP2, band interpolation and Boltzmann transport (28 atoms, 25 bands, 185 irreducible k-points): 5 s on 4 vCPUs (AMD EPYC).", "BoltzTraP2, band interpolation and search for valleys (28 atoms, 25 bands, 185 irreducible k-points): 3 s on 4 vCPUs (AMD EPYC).", "Together these used 8.6 vCPU-hours."]}}